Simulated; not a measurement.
{"formula": "Ti13In3", "space_group": "Amm2", "property": "relaxed structure and formation energy", "method": {"name": "r²SCAN", "program": "dft", "known_error": "On alloys and other crystals with few anions or none in our tests, it missed measured formation enthalpies by 0.05 eV per atom and volumes by 1.5% on average. Its competing phases and elements may have used any of our builds. Put on one zero, their energies agreed within 0.13 meV per atom in nine of ten, but about one magnetic run in fifty ended in another state."}, "notes": ["A learned potential took the relaxation's first steps, and DFT finished it. No distortion of lower symmetry was looked for, except any that an order of spins or orbitals brings, so the crystal may be unstable against one.", "The hull is built from a list of measured and predicted phases of these elements, in the same method. Most of those were relaxed by a learned potential and then loosely by DFT, which in a few left the potential's cell as it was.", "In our tests the cohesive energies of 22 transition metals missed by 0.4 eV per atom on average, and a compound carries its elements' errors in proportion.", "The states at the Fermi level are averaged over about 0.1 eV.", "A label such as Ti1 counts that element's sites, in the structure's order.", "The formation energy is relative to ω-Ti (lower in r²SCAN than its usual form) and tetragonal In.", "Our list of phases has no other structure of this formula, so none was compared.", "r²SCAN can give a metal moments that are too large, or that the real one lacks, and can choose the wrong order."], "caution": "Some of these results are doubtful; see the notes after them.", "values": {"formation_energy_eV_per_atom": -0.095, "energy_above_hull_meV_per_atom": 53, "cohesive_energy_eV_per_atom": 4.35, "band_gap_eV": 0.0, "states_at_fermi_level_per_eV_per_atom": 0.75, "unenhanced_sommerfeld_coefficient_mJ_per_K2_per_mol_of_atoms": 1.77, "density_g_per_cm3": 5.5, "volume_Å3_per_atom": 18.25, "magnetic_order": "ferrimagnetic", "kind_of_order_is_decided_in_this_method": false, "net_moment_μB_per_formula_unit": 1.47, "dimensions_of_bonding": 3, "is_polar": true, "nearest_neighbours_Å": {"Ti–Ti": 2.72, "Ti–In": 2.89}, "neighbours": {"Ti1": "10 Ti at 2.84 to 3.37 Å and 2 In at 2.95 Å", "Ti2 and Ti3": "10 Ti at 2.72 to 3.39 Å and 2 In at 2.92 to 2.95 Å", "Ti4": "13 Ti at 2.72 to 3.58 Å and 1 In at 2.89 Å", "Ti5": "10 Ti at 2.76 to 3.39 Å and 2 In at 2.96 Å", "Ti6": "8 Ti at 2.84 to 3.31 Å and 4 In (2 at 2.96, 1 at 3.10 and 1 at 3.34 Å)", "Ti7": "11 Ti at 2.81 to 3.57 Å and 3 In (1 at 2.95, 1 at 3.17 and 1 at 3.26 Å)", "In1": "10 Ti at 2.89 to 3.34 Å and 2 In at 2.98 Å", "In2": "11 Ti at 2.92 to 3.26 Å and 2 In at 2.98 and 3.44 Å"}, "lowest_mixture_of_other_formulas": [{"formula": "Ti3In", "space_group": "I4/mmm", "share_of_atoms": 0.75, "formation_energy_eV_per_atom": -0.197, "structure_is_from": "the Materials Project"}, {"formula": "Ti", "share_of_atoms": 0.25}], "energy_above_that_mixture_meV_per_atom": 53}, "structure": {"cell": {"a": 7.056, "b": 9.098, "c": 9.096}, "sites": [["Ti", "2a", 0, 0, 0], ["Ti", "2a", 0, 0, 0.4772], ["Ti", "2b", 0.5, 0, 0.4801], ["Ti", "4c", 0.2465, 0, 0.2473], ["Ti", "4d", 0, 0.2359, 0.2401], ["Ti", "4e", 0.5, 0.2422, 0.2365], ["Ti", "8f", 0.2469, 0.2425, 0.4855], ["In", "2b", 0.5, 0, 0.9972], ["In", "4c", 0.244, 0, 0.7364]], "relaxed_in": "r²SCAN", "before_relaxation": {"source": "a calculated one from the Alexandria database", "space_group": "Amm2", "cell": {"a": 7.845, "b": 8.611, "c": 8.535}, "sites": [["Ti", "2a", 0, 0, 0], ["Ti", "2a", 0, 0, 0.4754], ["Ti", "2b", 0.5, 0, 0.4785], ["Ti", "4c", 0.244, 0, 0.2422], ["Ti", "4d", 0, 0.2416, 0.2364], ["Ti", "4e", 0.5, 0.2369, 0.2354], ["Ti", "8f", 0.2495, 0.2389, 0.4855], ["In", "2b", 0.5, 0, 0.9904], ["In", "4c", 0.2456, 0, 0.7372]]}}, "notes_on_the_results": {"notes": ["The magnetic order is undecided, since the lowest states are too close to rank with confidence.", "In its magnetic order, a distortion strains the crystal by up to 0.3% and shifts atoms by up to 0.09 Å, which is averaged out in the structure that is given."]}, "run_times": {"relaxation_and_ground_state": ["The learned potential PET-MAD, first guess at the structure, which DFT may not use (16 atoms): 15 s on 4 vCPUs (Intel Xeon).", "r²SCAN single point (16 atoms, 32 k-points, spin-polarised): 1.8 min on 4 vCPUs (Intel Xeon 6975P-C).", "r²SCAN single point, 5 runs (spin-polarised, light settings): from 47 s to 13 min (both of those: 16 atoms, 150 k-points) on 16 vCPUs (AMD EPYC), summing to 22 min.", "r²SCAN relaxation, 2 runs (16 atoms, spin-polarised): 79 s (144 k-points, 2 steps) and 6.6 min (150 k-points, 11 steps) on 4 vCPUs (Intel Xeon 6975P-C).", "r²SCAN relaxation, 4 runs (spin-polarised): from 29 s (16 atoms, 144 k-points, 2 steps) to 5.0 min (32 atoms, 72 k-points, 7 steps) on 16 vCPUs, summing to 8.7 min.", "r²SCAN single point, 3 runs (16 atoms): from 19 s (150 k-points, light settings) to 6.5 min (360 k-points, spin-polarised) on 4 vCPUs, summing to 9.4 min.", "r²SCAN single point, 62 runs (spin-polarised): from 16 s (16 atoms, 150 k-points, light settings) to 8.1 min (32 atoms, 96 k-points, light settings) on 16 vCPUs, summing to 65 min.", "r²SCAN single point with band energies (16 atoms, 360 k-points, bands at 216 k-points, spin-polarised): 1.8 min on 16 vCPUs (AMD EPYC).", "Together these used 27 vCPU-hours."]}}